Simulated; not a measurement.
{"formula": "Ca(BH4)2", "space_group": "Fddd", "property": "large polarons", "method": {"name": "r²SCAN, by Fröhlich's model and Feynman's solution of it, from the band masses, the Born charges and the vibrations at Γ", "program": "dft", "known_error": "In our tests on six simple semiconductors and halides, the electrons' coupling lay within 20% of the value that follows from measurements in five (listed by Devreese, arXiv:cond-mat/0004497) and was half of it in CuCl (whose measured phonon we took from memory), and holes, edges of d or f bands and compounds of Pb, Bi or Po weren't tested."}, "notes": ["Masses are in electron masses, at the polar phonons' energy from each band edge, and α is the Fröhlich coupling. The model leaves out short-range forces, which can trap a carrier whatever its α.", "Here k is in the reciprocal vectors of the cell that is given.", "The remaining notes are on the crystal's structure and ground state.", "The gap in r²SCAN is typically 20 to 30% too narrow, by our tests."], "caution": "Some of these results are doubtful; see the notes after them.", "values": {"electron_frohlich_coupling": null, "electron_polaron_binding_meV": null, "electron_polaron_mass_m_e": null, "hole_frohlich_coupling": null, "hole_polaron_binding_meV": null, "hole_polaron_mass_m_e": null, "mean_longitudinal_polar_phonon_meV": null}, "structure": {"origin_choice": 2, "cell": {"a": 7.351, "b": 8.746, "c": 12.969}, "sites": [["Ca", "8a", 0.125, 0.125, 0.125], ["B", "16g", 0.125, 0.125, 0.3487], ["H", "32h", 0.0119, 0.3719, 0.205], ["H", "32h", 0.1108, 0.0126, 0.4031]], "relaxed_in": "r²SCAN", "starting_structure": "a calculated one from the Materials Project"}, "ground_state": {"method": "r²SCAN", "program": "dft", "energy_above_hull_meV_per_atom": 0, "magnetic_order": "none"}, "notes_on_the_results": {"notes": ["A vibration at Γ is too near zero to tell whether the crystal would distort. It lies at 43i cm⁻¹, and its kinetic energy is 48% H and 47% B.", "ε∞ is 2.64. What follows is for the undistorted crystal, and leaves out any vibration that stays imaginary with the long wave's own field. By the others, 1/ε∞ − 1/ε₀, as a mean over directions, is 0.197. The longitudinal polar modes that screen most lie between 29 and 138 meV. One mean stands for them only roughly. Of all this, only ε∞ counts as a value.", "Electrons, at Γ: the conductivity mass is 0.66, and α uses ⟨√m⟩² = 0.68. Summed over the polar modes, α is 2.95, and with a mean phonon of 46 meV the length √(ħ/2mω) is 11.1 Å. The polaron is bound by 140 meV, and its mass is 1.3. None of these numbers for the electrons counts as a value, since the crystal may distort.", "Holes, at Γ: the conductivity mass is 1.1, and α uses ⟨√m⟩² = 1.1. Summed over the polar modes, α is 3.79, and with a mean phonon of 45 meV the length √(ħ/2mω) is 8.8 Å. The polaron is bound by 181 meV, and its mass is 2.6. None of these numbers for the holes counts as a value, since the crystal may distort, and since in r²SCAN another valley at a point near k = (0.95, 0, 0), or a flat stretch of the band, lies within 0.05 eV of their edge, and the model leaves that out.", "The remaining notes are on the crystal's structure and ground state.", "The crystal's relaxation began in space group Fdd2 with 22 atoms in the primitive cell, and ended within 0.03 Å of the higher symmetry of space group Fddd."]}, "run_times": {"this_property": ["r²SCAN DFPT Γ-point phonons, permittivity and Born charges with their ground state (22 atoms, 45 k-points, further k-points of its own for the field's response): 30 s on 16 vCPUs (AMD EPYC).", "r²SCAN single point with band energies (22 atoms, 45 k-points, bands at 56 k-points): 7 s on 16 vCPUs (Intel Xeon).", "r²SCAN single point with band energies, 3 runs (22 atoms, 45 k-points): from 8 s (bands at 4 k-points) to 12 s (bands at 10 k-points) on 4 vCPUs (Intel Xeon), summing to 31 s.", "Together these used 12 vCPU-minutes."]}}